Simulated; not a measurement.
{"formula": "Ba2NiOsO6", "space_group": "Fm-3m", "property": "magnetic ground state among collinear orders", "method": {"name": "r²SCAN+U (U = 2.4 eV on Ni)", "program": "dft", "known_error": "On oxides and halides with a U in our tests, it told rightly whether a magnet has a net moment or is an antiferromagnet in 158 of 184, missed measured ordered moments by 0.3 μB on average, and gave an order to 10 of 11 that really have none. Its competing phases and elements may have used one too. Put on one zero, their energies agreed within 0.13 meV per atom in nine of ten, but about one magnetic run in fifty ended in another state."}, "notes": ["The moments are spins alone, and a site's is that within a sphere whose radius is about 0.4 of its atom's shortest bond. That holds only a third to three quarters of a 4d or 5d ion's spin.", "The values with spin–orbit coupling rest on a further run, with no atom moved and the spins started along c. All the others leave it out.", "The polarisation is averaged over about 0.1 eV.", "The magnetic orders were compared without spin–orbit coupling, which is strong on Os, and can change which is lowest."], "caution": "Some of these results are doubtful; see the notes after them.", "structure": {"cell": {"a": 8.053}, "sites": [["Ba", "8c", 0.25, 0.25, 0.25], ["Ni", "4a", 0, 0, 0], ["Os", "4b", 0.5, 0.5, 0.5], ["O", "24e", 0.2601, 0, 0]], "relaxed_in": "r²SCAN+U (U = 2.4 eV on Ni)", "starting_structure": "a calculated one from the Open Quantum Materials Database"}, "values": {"magnetic_order": "ferromagnetic", "kind_of_order_is_decided_in_this_method": true, "net_moment_μB_per_formula_unit": 4.0, "magnetisation_T": 0.36, "site_moments_μB": {"Ni": 1.75, "Os": 0.91, "O": 0.11}, "spin_polarisation_at_fermi_level_percent": 100, "whole_band_gap_of_the_insulating_spin_eV": 2.12, "with_spin_orbit": {"sizes_of_spin_moments_μB": {"Ni": 1.75, "Os": 0.87}, "net_spin_moment_μB_per_formula_unit": 3.91}, "without_it_on_the_same_k_points": {"sizes_of_spin_moments_μB": {"Ni": 1.75, "Os": 0.91}, "net_spin_moment_μB_per_formula_unit": 4.0}, "list_of_orders": [{"order": "parallel spins", "energy_meV_per_magnetic_atom": 0}, {"order": "spins opposed in 1/4 of the Ni–Os pairs at 4.03 Å", "energy_meV_per_magnetic_atom": 9.8}, {"order": "spins opposed in 1/6 of the Ni–Os pairs at 4.03 Å", "energy_meV_per_magnetic_atom": 13.1}, {"order": "spins opposed in 1/3 of the Ni–Os pairs at 4.03 Å", "energy_meV_per_magnetic_atom": 22}, {"order": "Ni opposed to Os (spins opposed in all of the Ni–Os pairs at 4.03 Å)", "energy_meV_per_magnetic_atom": 41}]}, "measured": ["Measured: ordered moment 2.13 μB (for Ni, 5 K, neutron powder diffraction in 45 kOe).", "Measured: ordered moment 0.3 μB (for Os, 5 K, neutron powder diffraction in zero field).", "Measured: ordered moment 0.97 μB (for Os, 5 K, neutron powder diffraction in 45 kOe).", "Measured on Ba2NiOsO6 (P-3m1): saturation moment per atom 0.071 μB (powder, 5 K, SQUID isothermal magnetization)."], "ground_state": {"method": "r²SCAN+U", "program": "dft", "energy_above_hull_meV_per_atom": 0}, "notes_on_the_results": {"notes": ["By their coarse meshes of k-points, the list's energies can be several meV off.", "The pairs that O bridges at over 140° are Ni–O–Os at 4.03 Å (180°).", "This is the lowest state found from 16 collinear starts. The list's distances and energies, per Ni or Os atom, are from rougher runs with fewer k-points, on the structure relaxed from parallel spins. With the two compared states relaxed and with the full k-points, the best other state of short period (spins opposed in half of the pairs at 4.03 Å) lies 22 meV per Ni or Os atom higher. An order that turns over less often, as with two layers up and two down, lies closer to parallel spins, at +9.9 meV per Ni or Os atom with the full k-points, but isn't counted as the best other state. The list leaves out further states, from +23 up.", "The Os ions lie on a symmetry axis and, by a rough count from the net moment, may have their d level partly filled. Uniform strains that split it led to no clearly lower state, but no run started from a Jahn–Teller distortion that alternates from ion to ion. So r²SCAN+U could have missed a gap that needs such a distortion, or an order of the orbitals or charges.", "The electrons with a U may settle in several states, and this is the lowest that a search found in this cell.", "It is a half-metal, with its gap in the minority spin.", "The crystal comes out as a metal with its U, which suits insulators: a U favours moments, and an order of charges or orbitals that would open a gap can be missed."]}}